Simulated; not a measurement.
{"formula": "Ba2ZnAlF9", "space_group": "Pnma", "property": "relaxed structure and formation energy", "method": {"name": "r²SCAN", "program": "dft", "known_error": "On oxides and halides in our tests, it missed measured formation enthalpies by 0.07 eV per atom and volumes by 1% on average. Its competing phases and elements may have used any of our builds. Put on one zero, their energies agreed within 0.13 meV per atom in nine of ten, but about one magnetic run in fifty ended in another state."}, "notes": ["A learned potential took the relaxation's first steps, and DFT finished it. No distortion of lower symmetry was looked for, except any that an order of spins or orbitals brings, so the crystal may be unstable against one.", "The hull is built from a list of measured and predicted phases of these elements, in the same method. Most of those were relaxed by a learned potential and then loosely by DFT, which in a few left the potential's cell as it was.", "A label such as Ba1 counts that element's sites, in the structure's order.", "The formation energy is relative to bcc Ba, hcp Zn, fcc Al and F₂ molecules.", "Our list of phases has no other structure of this formula, so none was compared.", "The relaxed crystal is itself among the listed phases, one from the Materials Project.", "The gap of a halide in r²SCAN is typically 25 to 35% too narrow, by our tests."], "structure": {"cell": {"a": 17.698, "b": 5.543, "c": 7.365}, "sites": [["Ba", "4c", 0.0347, 0.25, 0.2133], ["Ba", "4c", 0.2834, 0.25, 0.437], ["Zn", "4c", 0.0907, 0.25, 0.7336], ["Al", "4c", 0.3751, 0.25, 0.9146], ["F", "4c", 0.1988, 0.25, 0.7265], ["F", "4c", 0.297, 0.25, 0.0645], ["F", "4c", 0.4626, 0.25, 0.7717], ["F", "8d", 0.0759, 0.5173, 0.5472], ["F", "8d", 0.0819, 0.5002, 0.9231], ["F", "8d", 0.1628, 0.5154, 0.2744]], "relaxed_in": "r²SCAN", "before_relaxation": {"source": "a calculated one from the Materials Project", "space_group": "Pnma", "cell": {"a": 17.877, "b": 5.672, "c": 7.522}, "sites": [["Ba", "4c", 0.0358, 0.25, 0.2111], ["Ba", "4c", 0.284, 0.25, 0.4397], ["Zn", "4c", 0.0887, 0.25, 0.7327], ["Al", "4c", 0.3745, 0.25, 0.9173], ["F", "4c", 0.1975, 0.25, 0.7207], ["F", "4c", 0.2958, 0.25, 0.0649], ["F", "4c", 0.4627, 0.25, 0.7747], ["F", "8d", 0.076, 0.5195, 0.5473], ["F", "8d", 0.0813, 0.5006, 0.9231], ["F", "8d", 0.1632, 0.5178, 0.2761]]}}, "values": {"formation_energy_eV_per_atom": -3.77, "energy_above_hull_meV_per_atom": 5, "cohesive_energy_eV_per_atom": 5.08, "band_gap_eV": 6.69, "gap_is_direct": false, "least_direct_gap_eV": 6.71, "density_g_per_cm3": 4.95, "volume_Å3_per_atom": 13.9, "magnetic_order": "none", "dimensions_of_bonding": 3, "is_polar": false, "nearest_neighbours_Å": {"Al–F": 1.77, "Zn–F": 1.91, "Ba–F": 2.61}, "neighbours": {"Ba1": "12 F at 2.68 to 2.96 Å", "Ba2": "12 F at 2.61 to 3.25 Å", "Zn": "6 F at 1.91 to 2.27 Å [ZnF₆ octahedron, uneven bonds, angles 82 to 96°]", "Al": "6 F at 1.77 to 1.87 Å [AlF₆ octahedron, angles 85 to 94°]", "F1": "1 Zn at 1.91 Å and 3 Ba (1 at 2.61 and 2 at 3.19 Å)", "F2": "1 Al at 1.77 Å and 3 Ba (1 at 2.75 and 2 at 3.25 Å)", "F3 and F4": "1 Al at 1.84 to 1.87 Å, 1 Zn at 2.04 to 2.27 Å (Al–F–Zn 144 to 147°) and 2 Ba at 2.81 to 2.96 Å", "F5": "1 Zn at 1.97 Å and 3 Ba (2 at 2.68 and 1 at 2.76 Å)", "F6": "1 Al at 1.79 Å and 3 Ba (1 at 2.74, 1 at 2.85 and 1 at 2.96 Å)"}, "shortest_distances_of_other_pairs_Å": {"Ba–Al": 3.53, "Ba–Zn": 3.57, "Zn–Al": 3.68}, "lowest_mixture_of_other_formulas": [{"formula": "Ba3Al2F12", "space_group": "Pnnm", "share_of_atoms": 0.654, "formation_energy_eV_per_atom": -4.107, "structure_is_from": "the Materials Project"}, {"formula": "Ba2Zn3F10", "space_group": "C2/m", "share_of_atoms": 0.216, "formation_energy_eV_per_atom": -3.253, "structure_is_from": "the Materials Project"}, {"formula": "Ba2Zn7F18", "space_group": "P-1", "share_of_atoms": 0.13, "formation_energy_eV_per_atom": -2.968, "structure_is_from": "the Materials Project"}], "energy_above_that_mixture_meV_per_atom": 5}, "notes_on_the_results": {"notes": ["Through its 12 F, Ba1 shares faces with 2 Zn and 2 Al, edges with 8 Ba, 2 Zn and 1 Al, and corners with 2 Ba. Through its 12 F, Ba2 shares faces with 4 Ba, edges with 6 Ba, 2 Zn and 3 Al, and corners with 1 Zn and 1 Al. Through its 6 F, Zn shares faces with 2 Ba, edges with 4 Ba, and corners with 1 Ba and 3 Al. Through its 6 F, Al shares faces with 2 Ba, edges with 4 Ba, and corners with 1 Ba and 3 Zn.", "No moments survive from a start with parallel spins.", "The band gap is indirect, from the zone-boundary point k = (0, 0, 0.5) to Γ. The least direct gap lies at Γ. Here k is in the reciprocal axes of the conventional cell."]}, "run_times": {"relaxation_and_ground_state": ["The learned potential PET-MAD, first guess at the structure, which DFT may not use (52 atoms): 19 s on 4 vCPUs (AMD EPYC).", "r²SCAN single point, 2 runs (52 atoms): 19 s (12 k-points, spin-polarised) and 30 s (64 k-points) on 16 vCPUs (AMD EPYC).", "r²SCAN relaxation (52 atoms, 12 k-points, 6 steps): 22 s on 16 vCPUs (AMD EPYC).", "r²SCAN single point with band energies, 2 runs (52 atoms, 12 k-points): 21 s (bands at 8 k-points) and 30 s (bands at 36 k-points) on 16 vCPUs (AMD EPYC).", "Together these used 34 vCPU-minutes."]}}